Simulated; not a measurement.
{"formula": "CaSn2S3", "space_group": "P2_1/m", "property": "Bader charges", "method": {"name": "r²SCAN, with Bader's analysis of the density", "program": "our DFT code", "known_error": "In our tests on over 100 crystals, our DFT code's and VASP's mean charges of an element differed by 0.01 e in the median, and by about 0.3 e at most, in perchlorates, where our DFT code's match a calculation with all the electrons."}, "notes": ["Sites are numbered by element in the order of the structure's list, and are given only where an element's atoms differ by 0.05 e or more.", "A Bader charge is not an oxidation state: in a salt it's usually smaller, and in an alloy it also counts how the atoms share the space.", "Our own script averages the atoms' charges, and gives any maximum of the density on a bond between two like atoms of a non-metal or metalloid to those atoms.", "The values leave out spin–orbit coupling.", "The remaining notes are on the crystal's structure and ground state.", "The gap in r²SCAN is typically 20 to 30% too narrow, by our tests."], "structure": {"cell": {"a": 5.942, "b": 12.293, "c": 12.379, "beta": 90.45}, "sites": [["Ca", "2e", 0.2327, 0.25, 0.4081], ["Ca", "4f", 0.2348, 0.5827, 0.0843], ["Sn", "2e", 0.2435, 0.25, 0.7466], ["Sn", "2e", 0.2535, 0.25, 0.0739], ["Sn", "4f", 0.2286, 0.5779, 0.4151], ["Sn", "4f", 0.2477, 0.5896, 0.7518], ["S", "2e", 0.7407, 0.25, 0.3969], ["S", "2e", 0.8141, 0.25, 0.762], ["S", "2e", 0.8115, 0.25, 0.0784], ["S", "4f", 0.1884, 0.0736, 0.2568], ["S", "4f", 0.2066, 0.0893, 0.5731], ["S", "4f", 0.2589, 0.0882, 0.9286]], "relaxed_in": "r²SCAN", "starting_structure": "a calculated one from the Open Quantum Materials Database"}, "values": {"mean_charges_e": {"Ca": 1.54, "Sn": 1.04, "S": -1.21}, "charges_of_unlike_sites_e": {"Sn1": 1.06, "Sn2": 1.01, "Sn3": 1.05, "Sn4": 1.04, "S1": -1.19, "S2": -1.22, "S3": -1.21, "S4": -1.2, "S5": -1.14, "S6": -1.29}, "mean_basin_volumes_Å3": {"Ca": 14.0, "Sn": 23.9, "S": 29.6}}, "ground_state": {"method": "r²SCAN", "program": "our DFT code", "energy_above_hull_meV_per_atom": 66, "magnetic_order": "none"}, "run_times": {"this_property": ["Our DFT code, r²SCAN single point with Bader charges (36 atoms, 48 k-points): 46 s on 16 vCPUs (Intel Xeon)."]}}